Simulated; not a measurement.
{"formula": "TlCu(CO3)(OH)", "space_group": "P6_3/m", "property": "phonon spectrum", "method": {"name": "harmonic phonons by finite displacements in r²SCAN+rVV10", "program": "The DFT code for the forces and phonopy 4.13 for the interpolation, with our own scripts for the force constants and sums", "known_error": "In our tests of r²SCAN on magnetic insulators, mostly with a U, the highest optical frequency at Γ, without any longitudinal shift, was typically 1% from the measured one and at worst 35% (17 crystals), and the entropy, which lacks the spins' part, up to 22% too low (4)."}, "notes": ["The force constants are from frozen waves at 4 distinct wavevectors, on a superlattice that is at least 12 Å across.", "The LO–TO splitting is from Born charges and ε∞ found by perturbation theory with PBEsol+U, on the crystal as relaxed in PBEsol+U, with a U of 7 eV on Cu, so the longitudinal modes and the highest frequency are less sure than the rest.", "The sums over the modes are given whether or not the crystal survives to each temperature, and leave out anharmonicity, thermal expansion and the spins' part.", "An instability between the calculated wavevectors could be missed, as could a weak one to a uniform strain.", "The Debye temperature is that of a Debye spectrum with the same mean frequency, and can lie far from the usual one, which rests on the sound waves.", "The dispersion's lines are in the reciprocal axes of the conventional cell, and run from Γ up to the wave that doubles the primitive cell. A point with * is interpolated, which is least sure for the lowest branches, and can make a real mode imaginary. At ζ = 0 the longitudinal modes have their shift for that direction. Only the lowest and the highest modes are listed, and … stands for the rest.", "The vibrations are calculated without spin–orbit coupling, which can shift them with such heavy atoms.", "The remaining notes are on the crystal's structure and ground state.", "r²SCAN binds monovalent Cu in oxides too weakly against divalent Cu and the metal, by about 0.1 eV for each Cu atom in our test against measurement. So it makes Cu₂O unstable against CuO and Cu, though the real one is stable.", "Without a U, the gap in r²SCAN+rVV10 of a compound with moments on an open d shell can be several times too narrow.", "r²SCAN+rVV10 can choose the wrong magnetic order, or give one to a crystal that really has none."], "caution": "The crystal's structure or ground state is in some doubt; see the notes after the results.", "structure": {"cell": {"a": 10.808, "c": 6.025}, "sites": [["Tl", "6h", 0.1319, 0.2789, 0.25], ["Cu", "6g", 0.5, 0, 0], ["H", "6h", 0.1972, 0.5989, 0.25], ["C", "6h", 0.4296, 0.1948, 0.25], ["O", "6h", 0.1125, 0.5057, 0.25], ["O", "6h", 0.3892, 0.2866, 0.25], ["O", "12i", 0.147, 0.6986, 0.5631]], "relaxed_in": "r²SCAN+rVV10", "starting_structure": "a calculated one from the Materials Project"}, "values": {"has_imaginary_modes": false, "highest_frequency_cm-1": 3767, "optical_frequencies_at_gamma_cm-1": [36, 36, 36, 36, 41, 47, 48, 48, 50, 54, 54, 54, 60, 60, 63, 66, 66, 68, 75, 75, 86, 90, 90, 95, 101, 113, 113, 118, 122, 122, 122, 125, 125, 132, 132, 132, 142, 146, 146, 153, 156, 156, 167, 173, 173, 173, 173, 182, 196, 211, 211, 222, 223, 223, 226, 226, 231, 239, 266, 266, 271, 271, 284, 286, 289, 302, 302, 315, 315, 325, 325, 325, 348, 348, 351, 410, 413, 413, 444, 444, 460, 506, 506, 508, 518, 518, 527, 692, 692, 703, 703, 703, 712, 712, 713, 713, 713, 724, 727, 727, 735, 738, 738, 751, 753, 753, 766, 769, 769, 774, 791, 810, 810, 811, 811, 817, 819, 1082, 1082, 1084, 1086, 1088, 1088, 1339, 1339, 1359, 1367, 1367, 1374, 1439, 1460, 1460, 1462, 1499, 1499, 3764, 3764, 3765, 3765, 3767, 3767], "frequencies_at_zone_boundary_cm-1": {"M": [22, 26, 28, 28, 32, 35, 40, 41, 42, 43, 48, 54, 55, 57, 58, 61, 63, 64, 65, 65, 70, 75, 81, 88, 89, 89, 90, 109, 114, 115, 116, 118, 120, 122, 124, 127, 132, 134, 136, 146, 146, 148, 148, 152, 157, 162, 167, 175, 177, 184, 184, 207, 211, 214, 221, 221, 223, 226, 227, 229, 255, 256, 267, 271, 275, 279, 285, 285, 301, 302, 310, 321, 325, 326, 326, 351, 358, 361, 412, 413, 413, 444, 449, 454, 507, 509, 510, 518, 521, 524, 692, 698, 703, 703, 703, 705, 712, 712, 712, 713, 725, 727, 728, 736, 737, 738, 751, 752, 753, 767, 769, 774, 781, 786, 810, 810, 812, 814, 818, 819, 1082, 1083, 1084, 1086, 1088, 1088, 1339, 1344, 1350, 1368, 1372, 1373, 1449, 1452, 1462, 1495, 1498, 1501, 3764, 3764, 3765, 3766, 3766, 3767], "L": [33, 33, 36, 36, 41, 41, 43, 43, 46, 46, 49, 49, 51, 51, 53, 53, 54, 54, 75, 75, 78, 78, 84, 84, 105, 105, 109, 109, 112, 112, 121, 121, 122, 122, 137, 137, 141, 141, 143, 143, 149, 149, 152, 152, 155, 155, 165, 165, 184, 184, 189, 189, 193, 193, 209, 209, 211, 211, 222, 222, 265, 265, 269, 269, 270, 270, 284, 284, 303, 303, 309, 309, 330, 330, 332, 332, 334, 334, 439, 439, 440, 440, 441, 441, 510, 510, 511, 511, 516, 516, 703, 703, 704, 704, 707, 707, 711, 711, 712, 712, 730, 730, 732, 732, 732, 732, 752, 752, 755, 755, 763, 763, 805, 805, 810, 810, 811, 811, 821, 821, 1085, 1085, 1085, 1085, 1085, 1085, 1364, 1364, 1370, 1370, 1385, 1385, 1459, 1459, 1477, 1477, 1488, 1488, 3764, 3764, 3765, 3765, 3766, 3766], "A": [34, 34, 34, 34, 42, 42, 42, 42, 45, 45, 50, 50, 51, 51, 51, 51, 55, 55, 79, 79, 79, 79, 81, 81, 103, 103, 108, 108, 108, 108, 124, 124, 124, 124, 140, 140, 141, 141, 141, 141, 147, 147, 154, 154, 159, 159, 159, 159, 188, 188, 189, 189, 189, 189, 214, 214, 214, 214, 215, 215, 268, 268, 269, 269, 269, 269, 287, 287, 306, 306, 306, 306, 330, 330, 331, 331, 331, 331, 439, 439, 439, 439, 441, 441, 510, 510, 510, 510, 518, 518, 703, 703, 703, 703, 708, 708, 712, 712, 712, 712, 730, 730, 732, 732, 732, 732, 755, 755, 755, 755, 760, 760, 806, 806, 810, 810, 810, 810, 821, 821, 1085, 1085, 1085, 1085, 1085, 1085, 1363, 1363, 1363, 1363, 1399, 1399, 1459, 1459, 1480, 1480, 1480, 1480, 3764, 3764, 3765, 3765, 3765, 3765]}, "dispersion_cm-1": {"(ζ, 0, 0)": {"ζ = 0": [0, 0, 0, 36, 36, 36, 36, 41, 47, 48, 48, 50, 54, 54, 56, 60, 60, 63, 66, 68, 71, "…", 3764, 3764, 3765, 3766, 3767, 3767], "ζ = 1/4*": [15, 16, 24, 32, 32, 33, 39, 39, 46, 47, 48, 52, 55, 56, 57, 59, "…", 3764, 3765, 3766, 3767, 3767], "ζ = 1/2": [22, 26, 27, 28, 32, 35, 40, 41, 42, 43, 48, 54, 55, 57, 58, "…", 3764, 3765, 3766, 3767, 3767]}, "(ζ, ζ, 0)": {"ζ = 0": [0, 0, 0, 36, 36, 36, 36, 41, 47, 48, 48, 50, 54, 54, 56, 60, 60, 63, 66, 68, 71, "…", 3764, 3764, 3765, 3766, 3767, 3767], "ζ = 1/3*": [25, 25, 29, 29, 29, 38, 39, 42, 42, 42, 48, 55, 55, 57, 57, 62, 64, 64, 67, 67, 67, 75, 85, 85, "…", 1498, 3764, 3764, 3765, 3766, 3766, 3767], "ζ = 1/2": [22, 26, 27, 28, 32, 35, 40, 41, 42, 43, 48, 54, 55, 57, 58, "…", 3764, 3765, 3766, 3767, 3767]}, "(0, 0, ζ)": {"ζ = 0": [0, 0, 0, 36, 36, 36, 36, 41, 47, 48, 48, 50, 54, 54, 60, 60, 63, 66, 66, 68, 68, 75, 75, 86, "…", 1499, 1499, 3764, 3764, 3765, 3765, 3767, 3767], "ζ = 1/4*": [24, 24, 34, 34, 38, 38, 38, 41, 47, 47, 49, 49, 54, 54, 55, 55, 58, 61, 68, 68, 86, 87, 87, "…", 1493, 1493, 3764, 3764, 3765, 3765, 3766, 3766], "ζ = 1/2": [34, 34, 34, 34, 43, 43, 43, 43, 45, 45, 50, 50, 51, 51, 51, 51, 55, 55, 79, 79, 79, 79, 81, 81, 103, 103, 108, 108, 108, 108, 124, 124, 124, 124, 140, 140, 141, 141, 141, 141, 147, 147, 154, 154, "…", 1399, 1399, 1459, 1459, 1480, 1480, 1480, 1480, 3764, 3764, 3765, 3765, 3765, 3765]}}, "density_of_states": {"bin_width_cm-1": 200, "percent_of_modes": [37, 18, 8, 16, 5, 4, 4, 4, 0, 0, 0, 0, 0, 0, 0, 0, 0, 0, 4]}, "mean_frequency_cm-1": 602, "mean_frequency_by_element_cm-1": {"Tl": 55, "Cu": 203, "H": 1649, "C": 976, "O": 483}, "debye_temperature_of_the_mean_frequency_K": 1154, "widest_gap_cm-1": 2263, "branch_groups": [{"branches": 78, "range_cm-1": [0, 369], "kinetic_energy_percent": {"O": 50, "Tl": 23, "Cu": 20}}, {"branches": 6, "range_cm-1": [410, 460], "kinetic_energy_percent": {"O": 90}}, {"branches": 6, "range_cm-1": [504, 533], "kinetic_energy_percent": {"O": 62, "Cu": 30}}, {"branches": 10, "range_cm-1": [692, 717], "kinetic_energy_percent": {"O": 64, "H": 32}}, {"branches": 6, "range_cm-1": [724, 738], "kinetic_energy_percent": {"O": 86}}, {"branches": 14, "range_cm-1": [751, 824], "kinetic_energy_percent": {"H": 48, "C": 35, "O": 17}}, {"branches": 6, "range_cm-1": [1082, 1088], "kinetic_energy_percent": {"O": 99}}, {"branches": 12, "range_cm-1": [1339, 1501], "kinetic_energy_percent": {"C": 72, "O": 28}}, {"branches": 6, "range_cm-1": [3764, 3767], "kinetic_energy_percent": {"H": 94}}], "zero_point_energy_meV_per_atom": 111.9, "vibrational_free_energy_meV_per_atom": {"50 K": 111, "100 K": 108, "200 K": 95, "298 K": 75, "600 K": -16, "1000 K": -186}, "vibrational_entropy_J_per_K_mol_atoms": {"50 K": 3.6, "100 K": 8.5, "200 K": 16.2, "298 K": 22.2, "600 K": 35.2, "1000 K": 46.2}, "isochoric_heat_capacity_J_per_K_mol_atoms": {"50 K": 5.1, "100 K": 9.0, "200 K": 13.4, "298 K": 16.2, "600 K": 20.6, "1000 K": 22.6}, "isochoric_specific_heat_at_298_K_J_per_g_K": 0.377, "mean_on_site_force_constant_N_per_m": {"Tl": 51, "Cu": 238, "H": 284, "C": 838, "O": 392}, "rms_displacement_along_one_axis_at_298_K_Å": {"Tl": 0.142, "Cu": 0.112, "H": 0.199, "C": 0.107, "O": 0.131}, "rms_displacement_along_one_axis_at_0_K_Å": {"Tl": 0.043, "Cu": 0.046, "H": 0.148, "C": 0.055, "O": 0.066}, "rms_displacement_by_axis_at_298_K_Å": {"Tl": {"c": 0.158, "perpendicular to c": 0.133}, "Cu": {"c": 0.094, "perpendicular to c": 0.12}, "H": {"c": 0.225, "perpendicular to c": 0.185}, "C": {"c": 0.104, "perpendicular to c": 0.109}, "O": {"c": 0.111, "perpendicular to c": 0.14}}}, "ground_state": {"method": "r²SCAN+rVV10", "program": "dft", "energy_above_hull_meV_per_atom": 14, "magnetic_order": "ferromagnetic", "kind_of_order_is_decided_in_this_method": false}, "notes_on_the_results": {"notes": ["The optical frequencies at Γ are without the shift of the longitudinal modes, which takes none above the highest.", "The zone's boundary is listed only where a wave doubles the cell. The softest mode there has 67% of its kinetic energy on Tl, 17% on O and 14% on Cu, and moves the atoms mostly perpendicular to c.", "The forces are those of its calculated ferromagnetic order at 0 K.", "The remaining notes are on the crystal's structure and ground state.", "The magnetic order is undecided, since the lowest states are too close to rank with confidence."]}, "run_times": {"this_property": ["r²SCAN+rVV10 single point, 128 runs (spin-polarised): from 37 s (48 atoms, 72 k-points) to 6.5 min (96 atoms, 36 k-points) on 16 vCPUs, summing to 6.6 h.", "PBEsol+U single point, 2 runs (48 atoms, 36 k-points, spin-polarised): 16 s each on 16 vCPUs (AMD EPYC).", "PBEsol+U search for the lowest filling of the orbitals (48 atoms, 12 k-points, spin-polarised, light settings): 3.5 min on 4 vCPUs (AMD EPYC).", "PBEsol+U relaxation, 2 runs (48 atoms, spin-polarised): 29 s (96 k-points, 2 steps) and 49 s (36 k-points, 9 steps) on 16 vCPUs (AMD EPYC).", "PBEsol+U single point with band energies, 2 runs (48 atoms, 96 k-points, spin-polarised): 43 s (bands at 36 k-points) and 48 s (bands at 44 k-points) on 16 vCPUs (AMD EPYC).", "PBEsol+U DFPT permittivity and Born charges with their ground state (48 atoms, 45 k-points, further k-points of its own for the field's response, spin-polarised): 1.9 min on 16 vCPUs (AMD EPYC).", "phonopy, phonon spectrum and thermal properties from given force constants (48 atoms): 12 s on 4 vCPUs (AMD EPYC).", "phonopy, phonon density of states from given force constants (48 atoms): 5 s on 4 vCPUs (AMD EPYC).", "phonopy, phonon dispersion from given force constants (48 atoms): 2 s on 4 vCPUs (AMD EPYC).", "Together these used 107 vCPU-hours."]}}